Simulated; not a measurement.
{"material": "amorphous Hf₅₇Sr₄₃ oxide", "nominal_atomic_percent": {"Hf": 22.18, "O": 61.09, "Sr": 16.73}, "how_its_cells_were_made": "The learned potential PET-MAD-S 1.6 cooled 6 melts of about 99 atoms (starting temperature 4300 to 4500 K) at 95 to 99 K/ps, with its pressure corrected to DFT's, to 45% of their starting temperature, and then to 300 K in a few ps. VASP, in r²SCAN+rVV10 without spin, then relaxed each glass's atoms and volume at 0 K. Springs kept the hot anions from pairing. So fast a quench leaves more disorder than a real glass has, and the composition may really crystallise or unmix.", "cell": "Number 3 of 6. One cell's values scatter about the glass's.", "atoms_in_the_cell": {"Hf": 22, "O": 61, "Sr": 17}, "structure": {"method": "A learned potential's quench, last relaxed in r²SCAN+rVV10 by our DFT code.", "cubic_cell_side_angstrom": 11.421, "positions_angstrom": {"Hf": [[5.25, 1.59, 9.25], [10.75, 4.13, 9.39], [5.25, 6.0, 4.37], [7.23, 4.01, 9.39], [6.82, 7.08, 10.2], [7.61, 8.51, 5.37], [1.75, 5.65, 6.4], [1.75, 2.54, 4.26], [9.78, 3.03, 6.26], [2.85, 0.41, 10.85], [7.77, 5.55, 6.42], [0.22, 8.21, 5.12], [1.71, 9.51, 8.06], [4.59, 9.01, 10.47], [10.16, 6.98, 0.42], [3.46, 8.51, 5.08], [7.52, 0.55, 3.93], [1.41, 2.98, 0.82], [8.59, 0.33, 7.58], [10.35, 1.33, 2.59], [3.76, 0.39, 5.42], [9.57, 9.61, 3.03]], "O": [[1.8, 11.3, 9.12], [3.29, 8.62, 9.0], [0.19, 6.19, 5.19], [5.54, 8.31, 5.89], [10.97, 2.62, 4.69], [6.35, 2.56, 10.73], [11.41, 9.72, 3.75], [6.52, 0.44, 2.21], [3.49, 6.24, 5.4], [4.58, 7.64, 3.38], [3.22, 2.03, 0.91], [8.43, 7.35, 6.81], [1.17, 0.65, 0.38], [9.56, 8.23, 4.55], [3.43, 2.1, 9.84], [9.47, 11.42, 4.01], [3.3, 10.05, 6.52], [8.32, 1.59, 5.83], [5.88, 5.04, 6.06], [10.82, 5.91, 10.17], [10.76, 2.82, 1.32], [3.43, 10.04, 0.44], [6.93, 1.06, 8.22], [5.34, 4.85, 2.8], [0.52, 8.66, 9.33], [1.92, 1.12, 5.83], [3.68, 1.99, 4.11], [0.65, 2.94, 10.17], [5.83, 0.47, 5.05], [7.52, 9.74, 3.66], [6.15, 8.68, 9.14], [3.53, 10.31, 3.98], [9.1, 10.79, 9.27], [11.15, 4.13, 7.45], [2.19, 4.75, 0.31], [4.63, 6.85, 10.44], [6.17, 8.53, 0.4], [6.98, 5.92, 8.54], [7.2, 6.65, 4.46], [6.94, 5.22, 11.1], [0.01, 9.51, 6.72], [9.08, 3.31, 10.04], [9.3, 5.62, 1.51], [4.86, 11.09, 9.94], [8.22, 3.85, 7.55], [0.55, 7.29, 1.09], [0.84, 0.99, 3.17], [10.34, 1.4, 7.58], [8.47, 2.17, 2.98], [8.98, 4.56, 5.21], [2.08, 3.85, 5.73], [9.12, 8.42, 1.51], [2.4, 5.4, 8.25], [5.46, 3.57, 8.54], [4.36, 1.2, 7.29], [1.88, 8.09, 3.9], [9.87, 11.15, 1.44], [1.48, 3.87, 2.75], [8.68, 7.73, 10.48], [8.02, 10.12, 6.59], [1.91, 7.84, 6.54]], "Sr": [[10.55, 4.81, 3.44], [10.97, 0.64, 10.1], [5.57, 10.26, 7.49], [1.77, 6.79, 10.23], [6.09, 2.63, 6.3], [11.29, 0.11, 5.52], [8.03, 10.18, 11.39], [8.33, 3.42, 0.92], [4.31, 4.35, 10.81], [4.61, 6.58, 7.81], [9.74, 8.56, 8.41], [2.37, 6.19, 2.39], [5.08, 2.4, 2.26], [7.2, 6.79, 2.0], [1.66, 10.25, 2.23], [2.08, 2.47, 7.88], [5.27, 9.84, 2.39]]}}, "density": {"method": "The volume that VASP's r²SCAN+rVV10 gave after the learned potential's quench.", "known_error": "It was 4% from the measured density (root mean square) in 45 oxide glasses and dense films.", "g_per_cm3": 7.13}, "thermal_conductivity": {"method": "Calculated by the harmonic theory of Allen and Feldman, in r²SCAN+rVV10 without spin, by our plane-wave PAW DFT code. That relaxed the cell's atoms again at its volume, to 0.003 eV/Å, and found its force constants by perturbation theory, at 500 eV and Γ. They were interpolated to 4×4×4 wavevectors, with the long-ranged forces of the Born charges. A mode's diffusivity sums its couplings to the others by the heat flux, and we gave that sum's delta function a Gaussian's standard deviation of 0.92 meV, which is four spacings of the lower half of the modes. The modes have Bose–Einstein statistics, and the structure is frozen at every temperature. Anharmonicity, the long free paths of sound waves, any electrons' heat and a film's interfaces are left out.", "known_error": "It usually reads low, and it failed its check on films. For about 55 bulk oxide glasses at room temperature, it gave a median 0.8 of the measured value, and 0.65 to 1.1 for eight in ten. About a quarter of those were measured as diffusivities, which we multiplied by our own heat capacities. For 19 oxide and nitride films the median was 0.8 too, but that range was 0.5 to 1.6, and it predicted the changes between one laboratory's films no better than assuming none. In–Zn and In–Ga–Zn oxides read 0.45 to 0.75, and no oxide of Hf or Zr could be checked. Other temperatures are nearly unchecked, and the cold values can be much lower still, as Si₃N₄'s was at 100 K.", "at_300_k_w_per_m_k": 0.673, "along_x_y_and_z_at_300_k_w_per_m_k": [0.7, 0.685, 0.636], "by_temperature_w_per_m_k": {"100 K": 0.382, "150 K": 0.498, "200 K": 0.579, "250 K": 0.635, "300 K": 0.673, "400 K": 0.72, "500 K": 0.746, "600 K": 0.761}}, "dielectric_response": {"method": "Perturbation theory in r²SCAN+rVV10 by our DFT code, on a shifted 2×2×2 mesh, with the ions' part from the harmonic modes at Γ. One soft mode can dominate that part in a cell.", "known_error": "These weren't themselves checked against measurements. In 356 oxide cells both constants were a median 2% above those of a method in VASP, whose static constant erred by about 25% against measured oxides. That one was 1.6 to 1.8 times too high for five of nine films with much La or Zr, and only 0.4 to 0.6 of the four highest measured constants, those of Nb₂O₅, SrTa₂O₆, LaLuO₃ and a bismuth borate.", "electronic_dielectric_constant": 3.7, "static_dielectric_constant": 16.5, "mean_born_charges_e": {"Hf": 4.55, "O": -2.34, "Sr": 2.52}}, "run_times": ["r²SCAN+rVV10 relaxation, perturbation theory with a field and Allen–Feldman sums in our DFT code (100 atoms): 832 s on 16 vCPUs (AMD EPYC)."]}